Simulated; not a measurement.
{"formula": "KCaHoBr6", "space_group": "P-31c", "property": "Bader charges", "method": {"name": "r²SCAN+rVV10, with Bader's analysis of the density", "program": "our DFT code", "known_error": "In our tests on ten compounds of lanthanides with 4f in the core, our DFT code's charge on the lanthanide was 0.03 to 0.08 e higher than VASP's, and no other element's differed by more."}, "notes": ["A Bader charge is not an oxidation state: in a salt it's usually smaller, and in an alloy it also counts how the atoms share the space.", "Our own script averages the atoms' charges, and gives any maximum of the density on a bond between two like atoms of a non-metal or metalloid to those atoms.", "The remaining notes are on the crystal's structure and ground state.", "Ho is calculated as trivalent, with its 4f electrons held in the core, so their moment and levels are left out. Its PAW file is pslibrary's, regenerated with an added f projector that was set by agreement with VASP.", "The gap in r²SCAN+rVV10 is usually too narrow, but the 4f levels that are left out, above all Pr's and Tb's, can really lie inside a wide gap, and make the real one narrower still."], "structure": {"cell": {"a": 7.321, "c": 13.61}, "sites": [["K", "2b", 0, 0, 0], ["Ca", "2c", "1/3", "2/3", 0.25], ["Ho", "2d", "2/3", "1/3", 0.25], ["Br", "12i", 0.0106, 0.373, 0.6316]], "relaxed_in": "r²SCAN+rVV10", "starting_structure": "a calculated one from the Alexandria database"}, "values": {"mean_charges_e": {"K": 0.86, "Ca": 1.56, "Ho": 2.04, "Br": -0.74}, "mean_basin_volumes_Å3": {"K": 22.2, "Ca": 13.7, "Ho": 15.5, "Br": 43.0}}, "ground_state": {"method": "r²SCAN+rVV10", "program": "our DFT code", "energy_above_hull_meV_per_atom": 9, "magnetic_order_without_4f_moments": "none"}, "notes_on_the_results": {"notes": ["The basins leave out 2% of the cell, where the density is under 0.001 electrons per bohr³."]}, "run_times": {"this_property": ["Our DFT code, r²SCAN+rVV10 single point with Bader charges (18 atoms, 75 k-points): 8 s on 16 vCPUs (AMD EPYC)."]}}